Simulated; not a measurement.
{"formula": "C10H10CuN4O6", "space_group": "P2_1/c", "property": "Bader charges", "method": {"name": "r²SCAN+rVV10, with Bader's analysis of the density", "program": "our DFT code", "known_error": "In our tests on over 100 crystals, our DFT code's and VASP's mean charges of an element differed by 0.01 e in the median, and by about 0.3 e at most, in perchlorates, where our DFT code's match a calculation with all the electrons."}, "notes": ["Sites are numbered by element in the order of the structure's list, and are given only where an element's atoms differ by 0.05 e or more.", "A Bader charge is not an oxidation state: in a salt it's usually smaller, and in an alloy it also counts how the atoms share the space.", "Our own script averages the atoms' charges, and gives any maximum of the density on a bond between two like atoms of a non-metal or metalloid to those atoms.", "The remaining notes are on the crystal's structure and ground state.", "r²SCAN binds monovalent Cu in oxides too weakly against divalent Cu and the metal, by about 0.1 eV for each Cu atom in our test against measurement. So it makes Cu₂O unstable against CuO and Cu, though the real one is stable.", "Without a U, the gap in r²SCAN+rVV10 of a compound with moments on an open d shell can be several times too narrow.", "r²SCAN+rVV10 can choose the wrong magnetic order, or give one to a crystal that really has none."], "caution": "The crystal's structure or ground state is in some doubt; see the notes after the results.", "structure": {"cell": {"a": 5.311, "b": 11.454, "c": 9.471, "beta": 103.28}, "sites": [["Cu", "2a", 0, 0, 0], ["C", "4e", 0.0004, 0.2301, 0.0903], ["C", "4e", 0.0556, 0.1515, 0.6074], ["C", "4e", 0.1831, 0.6665, 0.3364], ["C", "4e", 0.2237, 0.1063, 0.5302], ["C", "4e", 0.3253, 0.1817, 0.4424], ["O", "4e", 0.2082, 0.5573, 0.3647], ["O", "4e", 0.2953, 0.7208, 0.2562], ["O", "4e", 0.3483, 0.5383, 0.7072], ["N", "4e", 0.1097, 0.1631, 0.0057], ["N", "4e", 0.2711, 0.2046, 0.9316], ["H", "4e", 0.0308, 0.5987, 0.8215], ["H", "4e", 0.2775, 0.015, 0.5376], ["H", "4e", 0.3586, 0.6229, 0.7176], ["H", "4e", 0.4548, 0.1528, 0.376], ["H", "4e", 0.5059, 0.5146, 0.6782]], "relaxed_in": "r²SCAN+rVV10", "starting_structure": "a measured one from the Crystallography Open Database"}, "values": {"mean_charges_e": {"Cu": 1.22, "C": 0.57, "O": -1.24, "N": -0.69, "H": 0.33}, "charges_of_unlike_sites_e": {"C1": 0.52, "C2": 0.01, "C3": 1.77, "C4": 0.0, "C5": 0.53, "N1": -0.74, "N2": -0.64, "H1": 0.15, "H2": 0.1, "H3": 0.62, "H4": 0.16, "H5": 0.63}, "mean_basin_volumes_Å3": {"Cu": 9.5, "C": 8.7, "O": 16.1, "N": 11.9, "H": 3.9}}, "ground_state": {"method": "r²SCAN+rVV10", "program": "our DFT code", "energy_above_hull_meV_per_atom": 250, "magnetic_order": "ferromagnetic", "kind_of_order_is_decided_in_this_method": false}, "notes_on_the_results": {"notes": ["The remaining notes are on the crystal's structure and ground state.", "The magnetic order is undecided, since the lowest states are too close to rank with confidence."]}, "run_times": {"this_property": ["Our DFT code, r²SCAN+rVV10 single point with Bader charges (62 atoms, 72 k-points, spin-polarised): 84 s on 16 vCPUs (AMD EPYC)."]}}